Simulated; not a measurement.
{"formula": "Sc4Mn2Zn3C3", "space_group": "C2/c", "property": "magnetic ground state among collinear orders", "method": {"name": "r²SCAN", "program": "dft", "known_error": "On metals of V to Ni other than oxides and halides in our tests, it told rightly whether a magnet has a net moment or is an antiferromagnet in 82 of 96, made strong magnets' net moments 14% too large on average, and gave moments to 13 of 22 that have no magnetic order. Its competing phases and elements may have used any of our builds. Put on one zero, their energies agreed within 0.13 meV per atom in nine of ten, but about one magnetic run in fifty ended in another state."}, "notes": ["The moments are spins alone, and a site's is that within a sphere whose radius is about 0.4 of its atom's shortest bond.", "Plain r²SCAN's moments in the antiferromagnetic metals that we tested were about right where the measured ones are large, but 1 to 2 μB too high where those are about 2 μB or less. Plain r²SCAN also gives moments, small or large, to many metals that have no magnetic order."], "caution": "Some of these results are doubtful; see the notes after them.", "structure": {"cell": {"a": 9.545, "b": 5.532, "c": 13.7, "beta": 103.7}, "sites": [["Sc", "8f", 0.1164, 0.0757, 0.096], ["Sc", "8f", 0.2136, 0.0868, 0.404], ["Mn", "8f", 0.0642, 0.4125, 0.9318], ["Zn", "4e", 0, 0.8406, 0.25], ["Zn", "8f", 0.1293, 0.4529, 0.248], ["C", "4c", 0.25, 0.25, 0], ["C", "8f", 0.0796, 0.2612, 0.4999]], "relaxed_in": "r²SCAN", "starting_structure": "a calculated one from the Open Quantum Materials Database"}, "values": {"magnetic_order": "antiferromagnetic", "kind_of_order_is_decided_in_this_method": true, "net_moment_μB_per_formula_unit": 0.0, "site_moments_μB": {"Mn": [2.6, -2.6]}, "list_of_orders": [{"order": "the ground state's order (spins opposed in all of the Mn–Mn pairs at 2.65 Å, all at 4.02 Å and all at 4.84 Å)", "energy_meV_per_magnetic_atom": -284}, {"order": "spins opposed in all of the Mn–Mn pairs at 2.65 Å, half at 4.02 Å and none at 4.84 Å", "energy_meV_per_magnetic_atom": -130}, {"order": "spins opposed in none of the Mn–Mn pairs at 2.65 Å, all at 4.02 Å and none at 4.84 Å", "energy_meV_per_magnetic_atom": -127}, {"order": "spins opposed in all of the Mn–Mn pairs at 2.65 Å, none at 4.02 Å and none at 4.84 Å", "energy_meV_per_magnetic_atom": -112}, {"order": "parallel spins", "energy_meV_per_magnetic_atom": 0}]}, "ground_state": {"method": "r²SCAN", "program": "dft", "energy_above_hull_meV_per_atom": 70}, "notes_on_the_results": {"notes": ["By their coarse meshes of k-points, the list's energies can be several meV off.", "Spins are opposed in all of the Mn–Mn pairs at 2.65 Å. The spins form alternating (1 0 −1) layers, 2.0 to 2.3 Å apart.", "This is the lowest state found from 24 collinear starts. The list's distances and energies, per Mn, are from rougher runs with fewer k-points, on one structure close to the final one. With the two compared states relaxed and with the full k-points, this state lies 219 meV per Mn below parallel spins. The list leaves out further states, from −19.4 up."]}}